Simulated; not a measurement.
{"film": "amorphous In–Ga–Zn oxide (In:Ga:Zn = 3:1:2)", "defect": "two H in an oxygen vacancy", "method": "Plane-wave PAW DFT in VASP 6.6.1, with the potentials In_d, Ga_d_GW, Zn, O and H, at 450 eV, in a periodic amorphous cell of about 72 metal atoms, made self-consistent at the one k-point (¼, ¼, ¼). Each run begins with a rough one in PBEsol, which in a charged cell gives a BRMIX warning, as it starts from neutral atoms. Every run is a single point at a structure that r²SCAN relaxed in our DFT code, in a cell that a learned potential had quenched. A defect's structure is a minimum from a search about one site. It needn't be the lowest there, nor its charge the stable one. The cell has one defect for about 100 O, and a uniform background cancels any charge. Its O are matched to the perfect film's by the least movement, which also names any vacant site, and a distance from the defect is from the nearest of that site and its H. r²SCAN and LAK are meta-GGAs, and HSE06 is a screened hybrid. A shift is a core electron's binding energy, as XPS sees it, less its element's mean in the perfect cell. An initial-state shift has no hole, and is that of the depth of r²SCAN's 1s level, for the metals too. A shift with the hole comes from the cost in total energy of taking an electron from one atom's O 1s, In 3d, Ga 2p or Zn 2p shell and out of the cell, while the valence electrons relax, without spin, and the atoms and the other core electrons are held. That cost less the 1s level's depth is set against its mean over eight O, or two atoms of that metal, drawn at random from the perfect cell, and the difference is added to the initial-state shift. A defect's cell is aligned with the perfect one on the levels of the half of the atoms that lie furthest from the defect. The atoms described are any hydroxyl's O, the nearest metal to any H on metal and, where electrons are trapped, the nearby metal or pair of metals whose spheres gain most s electrons in r²SCAN. Beside an H, those must also match the metals that hold the electrons in our DFT code. If that leaves no O or no metal, the most changed one is added, which is that within 4 Å whose 1s level the defect moves most, up or down. In, Ga and Zn count as bonded to O within 2.65, 2.35 and 2.5 Å, and to H within 2.45, 2.2 and 2.25, and H to O within 1.3.", "film's_making": "The film is modelled by 7 cubic, periodic and stoichiometric cells of 168 atoms, with no surface and no hydrogen of their own. A learned potential cooled each from a melt, at 10 K/ps from 1,900 to 700 K, at no pressure. 1 more of this film's cells was dropped for beginning to crystallise. r²SCAN relaxed the cells to zero pressure, though a cube keeps a shear stress of about 1 GPa, and aged them: it put a vacancy (neutral, and +2) or a proton at each O, or a hydride beside each metal atom, relaxed, undid that and relaxed again, and kept any form that was over 0.04 eV lower with no O–O or metal–metal bond. A wider search can still find lower ones. A sputtered or ALD film isn't made so, and its structure may differ.", "known_errors": "An initial-state shift can have the wrong sign beside a defect: in our first 450 or so defects, r²SCAN's hole added 0.4 to 1.0 eV at a hydroxyl, and took 0.3 to 1.0 eV from a metal with trapped electrons, 0.2 ± 0.1 from a hydride's metal and 0.1 ± 0.2 from an O beside a vacancy. Beside a charged defect that was alone, with no free carriers, the shifts would be roughly 0.2 eV higher for each positive charge and lower for each negative one, which can be 100% of them, and that isn't added. The few drawn atoms leave the zero of the shifts with a hole unsure by about 0.04 eV, or 8% of a shift of 0.5 eV. In five defects' cells, a cutoff of 600 eV or four k-points moved r²SCAN's shifts by at most 0.01 eV, or 2% of their mean size. Between gases, such shifts were within about 5% of those of PySCF with all electrons, though each metal had only two or three gases. No larger cell was tried, and no second code has repeated a film.", "lab_check": "Against hydroxyls' measured O 1s shifts in eight crystalline hydroxides and oxyhydroxides, r²SCAN's were 14% (0.16 eV) off on average, mostly too small, which passes our bar of 25%. LAK's and HSE06's were 12% off. In amorphous InGaZnO₄, ZnGa₂O₄ and ZnAl₂O₄, seven separations of O 1s from a metal's line, less the same in that metal's own oxide, were 92% (0.23 eV) off in r²SCAN, which misses that bar, though the sources themselves scatter by 0.1 to 0.3 eV. The shifts of metal–metal bonds in GaSe and InSe had the right sign and were 33% too small, but are too few for a test. No shift at a vacancy or a hydride was checked.", "series": "XPS shifts: pairs of H in oxygen vacancies in amorphous In–Ga–Zn oxide (In:Ga:Zn = 3:1:2)", "cell": {"name": "cell 2, site 145", "atoms_with_no_defect": "In36 Ga12 Zn24 O96", "side_Å": 12.87, "film's_density_g/cm³": 6.19}, "charge": "+2", "hydrogen_is": "one H on metal and a hydroxyl", "metals_about_the_vacant_site_in_the_perfect_film": "In2Ga", "atoms_within_4_Å_of_the_defect_or_described_below,_by_their_numbers_in_this_cell,_xyz_in_Å": "the vacant site: 0.20 0.52 -0.44; H 167: 0.00 0.00 0.00; H 168: -0.99 0.04 -2.97; O 93: -0.36 0.26 -3.70; O 146: -1.92 -1.10 -2.23; In 9: -0.29 -1.43 -0.98; O 133: 0.60 2.36 0.59; In 2: 1.49 0.70 1.60; Ga 46: -0.21 2.83 -1.07; Ga 43: -0.36 2.16 -4.05; In 31: -1.99 -1.79 -4.31; O 101: -1.33 2.54 -2.53; Zn 68: 1.55 -0.08 -3.71; O 141: 3.15 0.35 0.08; O 99: -0.36 1.19 2.78; O 158: -0.51 -3.00 0.36; O 127: 1.68 -1.29 2.23; O 145: -3.39 -0.31 -4.87; O 149: 1.60 2.94 -1.84; O 81: 1.44 -1.78 -2.15; O 73: -1.86 2.85 0.04; Ga 45: -1.02 2.59 1.66; Zn 54: -4.23 0.72 -3.60; Zn 52: -3.66 -1.54 -1.61; Zn 55: -2.21 0.54 -6.11; O 163: -1.23 2.15 -5.65; O 95: -0.62 -3.24 -3.93; Zn 57: 3.26 1.90 -1.24; O 119: 1.47 1.96 -4.60; O 125: -1.19 -1.26 -6.27; Zn 51: -1.36 -0.40 3.34; In 13: 3.37 -1.06 -1.60; O 134: 3.11 0.64 -2.78; O 123: 1.76 -1.53 -5.01; In 8: 0.37 -3.07 2.31", "atoms": [{"line": "O 1s of atom 93", "is": "a hydroxyl's O", "neighbours_(and_how_many_O_each_metal_has)": "Ga at 1.92 Å (5 O), Zn at 1.94 Å (5 O); H at 0.988 Å", "from_the_defect_Å": 0.99, "in_the_perfect_film": "Ga at 1.84 Å (4 O), Zn at 1.94 Å (5 O), In at 2.33 Å (5 O), In at 2.36 Å (6 O)", "moved_from_there_Å": 0.39, "initial-state_shift_in_r²SCAN_eV": 0.49, "of_which_the_change_from_the_perfect_film_eV": 0.78, "shift_with_the_hole_eV": {"r²SCAN": 1.3, "LAK": 1.44, "HSE06": 1.3}}, {"line": "In 3d of atom 9", "is": "the nearest metal to an H on metal", "neighbours": "O at 2.07, 2.08 and 2.12 Å; H at 1.76 Å; nearest metal Ga at 3.28 Å", "from_the_defect_Å": 1.76, "in_the_perfect_film": "O at 2.04, 2.13, 2.17, 2.19 and 2.33 Å; nearest metal Zn at 3.21 Å", "moved_from_there_Å": 0.61, "initial-state_shift_in_r²SCAN_eV": 0.57, "of_which_the_change_from_the_perfect_film_eV": 0.43, "shift_with_the_hole_eV": {"r²SCAN": 0.46, "LAK": 0.43, "HSE06": 0.5}}], "other_atoms_within_4_Å": {"columns": "the atom (and its neighbours), its distance from the defect in Å, its initial-state shift in r²SCAN, and the change in that from the perfect film, in eV", "rows": ["O 146 (In2Zn, was In2Zn2) 1.65 0.14 0.15", "O 133 (InGa2, was InGa3) 2.14 -0.06 0.27", "In 2 (5 O and 1 H, was 6 O) 2.29 0.37 0.27", "Ga 46 (5 O) 2.43 0.15 0.29", "Ga 43 (5 O, was 4 O) 2.45 -0.04 0.15", "In 31 (5 O, was 6 O) 2.48 -0.26 0.21", "O 101 (Ga2Zn) 2.55 0.28 0.18", "Zn 68 (5 O) 2.65 0.20 0.17", "O 141 (In3Zn) 3.01 0.38 0.10", "O 99 (In2GaZn) 3.04 0.61 0.11", "O 158 (In2Ga) 3.06 0.42 0.34", "O 127 (In3) 3.08 -0.30 0.17", "O 145 (InZn2) 3.09 0.01 0.17", "O 149 (InGa2Zn) 3.12 0.08 0.34", "O 81 (In3Zn) 3.13 0.45 0.36", "O 73 (Ga2Zn2) 3.14 0.35 -0.06", "Ga 45 (5 O) 3.18 0.33 0.02", "Zn 54 (4 O) 3.38 0.52 0.21", "Zn 52 (4 O) 3.39 -0.13 0.21", "Zn 55 (4 O) 3.41 -0.15 -0.09", "O 163 (InGaZn) 3.42 -0.26 -0.02", "O 95 (In3) 3.44 -0.38 0.03", "Zn 57 (5 O) 3.46 -0.02 0.09", "O 119 (InGa2Zn) 3.51 0.64 0.03", "O 125 (In2Zn2) 3.56 0.12 0.10", "Zn 51 (4 O) 3.63 0.06 -0.05", "In 13 (5 O) 3.74 0.29 0.11", "O 134 (InZn3) 3.74 0.17 0.19", "O 123 (In3Zn) 3.76 0.20 0.17", "In 8 (5 O) 3.86 0.41 -0.04"]}, "initial-state_shifts_in_r²SCAN_of_the_cell's_94_O_other_than_a_hydroxyl's": {"mean_change_from_the_perfect_film_of_the_17_within_4_Å_eV": 0.15, "greatest_eV": {"here": 0.99, "at_the_same_sites_in_the_perfect_film": 1.02}, "number_over_+0.8_eV": {"here": 1, "at_the_same_sites_in_the_perfect_film": 1}}, "rough_addition_to_the_shifts_beside_the_defect_if_it_were_alone,_with_no_background_or_free_carriers,_as_a_point_charge_in_the_film's_calculated_static_permittivity_eV": 0.38, "mean_seconds_for_one_hole_on_16_vCPUs,_with_the_last_two_starting_from_r²SCAN's_orbitals": {"the start in PBEsol": 294, "r²SCAN": 490, "LAK": 646, "HSE06": 2811}, "run_times": ["r²SCAN ground state, with core levels and field gradients, in VASP, 2 runs (168 to 169 atoms): 549 to 734 s each on 16 vCPUs (AMD EPYC).", "single points with a core hole in r²SCAN, then LAK, then HSE06, in VASP, 2 runs (169 atoms): 3,959 to 4,527 s each on 16 vCPUs (AMD EPYC, Intel Xeon).", "LAK ground state, with core levels and field gradients, in VASP (169 atoms): 1,098 s on 16 vCPUs (Intel Xeon).", "HSE06 ground state, with core levels and field gradients, in VASP (169 atoms): 4,452 s on 16 vCPUs (AMD EPYC)."]}